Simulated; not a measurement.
{"material": "amorphous Tm₀.₇Sc₀.₃O₀.₉₁N₀.₃₉ on GaN", "family": "amorphous insulators on GaN and silicon carbide", "design": {"channel": "GaN", "host": "Tm", "guest": "Sc", "share": 0.3, "nitrogen": 0.3}, "what": "one cell of amorphous Tm₀.₇Sc₀.₃O₀.₉₁N₀.₃₉", "formula": "Sc14Tm32N18O42", "method": "Quenched from the melt with the learned potential PET-MAD, which also gave the vibrations, and relaxed with its cell in r²SCAN (our DFT code). The gap with vibrations is from one snapshot, so its difference from the gap at rest is noisy. A gap is at Γ. It passes over one filled level for every 20 anions, and up to as many empty ones that are spread over fewer than ten atoms. The optical permittivity is from r²SCAN in VASP.", "check_against_measurements": {"summary": "Barriers for holes were compared with 18 photoemission values from three groups, mostly of simple oxides on GaN. A change of insulator within one group's values was 0.63 eV off, against 1.03 eV for predicting no change, but among the metal oxides alone it was hardly better than predicting no change. Barriers for electrons failed the same check (1.6 eV off, no better than no change), and oxynitrides, the interface's own dipole and the other properties are unchecked.", "properties": {"barrier for holes": {"bar": "missed, with an error in a change of 0.63 eV, where 0.5 was allowed and predicting no change gives 1.03", "least_change_taken_as_resolved": "0.65 eV"}}, "failed": {"barrier for electrons": "an error in a change of 1.63 eV, against a bar of 0.50 and 1.60 for predicting no change"}}, "known_limit": "Against 12 measured cases on GaN and SiC, ten of this method's conduction edges were within about 0.8 eV, as often high as low. MgO's was about 3 eV too low, and that of an oxide of Al and Ti 1.5 eV too high. So a change in the barrier for electrons between insulators was no better than predicting none. Where our DFT code holds a lanthanide's 4f shell in the core, it uses pslibrary's PAW files with an added f projector. That projector was set by agreement with VASP, so a repeat in VASP isn't wholly independent.", "caveats": ["The learned potential treated Tm as Lu. DFT has Tm with its 4f shell in the core, so the edges leave out any 4f levels.", "By our own rule, a cell is partly crystallised if its cations' strongest Bragg peak is over half a perfect crystal's. Glassy ones have 0.15 to 0.4 of it, and some lie between.", "The hybrid's gaps of these glasses can miss those of real films by about 2 eV either way. Silica's is 9.9 eV against a measured 8.9 (Afanas'ev and Stesmans, 2000), and MgO's barriers on GaN are 2.3 eV for holes and 0.1 for electrons, against a measured 1.2 and 2.8 (Supardan and colleagues, 2019)."], "quench_ps": 14.4, "partly_crystallised": false, "density_g_cm3": 7.629, "optical_permittivity_zz": 4.718, "gap_ev": {"r2scan": 2.688, "hse06": 3.432, "dielectric_dependent_pbe0": 3.87, "dielectric_dependent_pbe0_with_vibrations": 3.568}, "cations": {"Sc": {"anions_around": 5.214, "median_bond_angstrom": 2.117}, "Tm": {"anions_around": 5.938, "median_bond_angstrom": 2.267}}, "largest_force_left_ev_angstrom": 0.032, "structure_from_learned_potential": {"lattice_angstrom": [[11.447, 0.0, 0.0], [0.0, 11.447, 0.0], [0.0, 0.0, 11.447]], "sites_fractional": [["O", 0.207, 0.6251, 0.1703], ["Sc", 0.6141, 0.0714, 0.4206], ["Tm", 0.8282, 0.2376, 0.2782], ["Tm", 0.3964, 0.8295, 0.4365], ["Sc", 0.5857, 0.4313, 0.8701], ["Sc", 0.5725, 0.8663, 0.6543], ["O", 0.058, 0.2836, 0.6226], ["O", 0.7435, 0.0248, 0.0154], ["O", 0.7558, 0.1679, 0.4864], ["N", 0.8387, 0.2073, 0.7102], ["O", 0.7185, 0.4308, 0.7548], ["O", 0.9155, 0.5219, 0.1029], ["Tm", 0.6503, 0.9643, 0.1641], ["Tm", 0.5488, 0.111, 0.8968], ["N", 0.5203, 0.1701, 0.296], ["Tm", 0.5455, 0.2795, 0.144], ["Sc", 0.3145, 0.8772, 0.7465], ["Tm", 0.6859, 0.5821, 0.6392], ["Sc", 0.0766, 0.9193, 0.5946], ["Sc", 0.8941, 0.3869, 0.7241], ["O", 0.6094, 0.8034, 0.0658], ["O", 0.5284, 0.1777, 0.5414], ["O", 0.3051, 0.7122, 0.6841], ["N", 0.4643, 0.0372, 0.0577], ["N", 0.1763, 0.1318, 0.1233], ["Sc", 0.3354, 0.5504, 0.2966], ["Tm", 0.9248, 0.9764, 0.0478], ["N", 0.6383, 0.275, 0.9589], ["O", 0.0429, 0.7811, 0.6942], ["Tm", 0.9147, 0.7282, 0.8134], ["N", 0.2032, 0.5853, 0.8906], ["O", 0.0551, 0.8971, 0.4148], ["Tm", 0.0323, 0.5035, 0.941], ["O", 0.0609, 0.5349, 0.5353], ["O", 0.8805, 0.2217, 0.1031], ["Tm", 0.1408, 0.6139, 0.6885], ["N", 0.4197, 0.9286, 0.5945], ["Tm", 0.6747, 0.2977, 0.6096], ["Tm", 0.3613, 0.1044, 0.6306], ["N", 0.6913, 0.3709, 0.2249], ["O", 0.9657, 0.5509, 0.7718], ["Tm", 0.6674, 0.7709, 0.3901], ["N", 0.7108, 0.9225, 0.5094], ["Tm", 0.1664, 0.7447, 0.0159], ["Tm", 0.7812, 0.4009, 0.0579], ["O", 0.1348, 0.3962, 0.0826], ["O", 0.9717, 0.1307, 0.3646], ["O", 0.5544, 0.6324, 0.2746], ["N", 0.2956, 0.6678, 0.4173], ["Tm", 0.1732, 0.3842, 0.5109], ["Tm", 0.4281, 0.8544, 0.0015], ["O", 0.2697, 0.4803, 0.6464], ["O", 0.8539, 0.8299, 0.9664], ["O", 0.5861, 0.4483, 0.5452], ["O", 0.9128, 0.3495, 0.9117], ["O", 0.9455, 0.0304, 0.5861], ["Tm", 0.3921, 0.0444, 0.2394], ["Tm", 0.2686, 0.0847, 0.9428], ["O", 0.522, 0.5614, 0.7304], ["Sc", 0.4216, 0.2642, 0.424], ["Tm", 0.4164, 0.5654, 0.5599], ["O", 0.4102, 0.6564, 0.0326], ["O", 0.9755, 0.0849, 0.9101], ["O", 0.7887, 0.8329, 0.2511], ["Tm", 0.9016, 0.715, 0.1419], ["N", 0.397, 0.1601, 0.8074], ["O", 0.2713, 0.9078, 0.3047], ["O", 0.6569, 0.5335, 0.9955], ["O", 0.5425, 0.7182, 0.5311], ["O", 0.3863, 0.3805, 0.156], ["O", 0.7393, 0.7373, 0.7494], ["Sc", 0.922, 0.2281, 0.526], ["Tm", 0.3049, 0.329, 0.7714], ["Tm", 0.1354, 0.053, 0.3048], ["Tm", 0.6257, 0.4838, 0.3643], ["O", 0.408, 0.4377, 0.8916], ["N", 0.1627, 0.2413, 0.8614], ["O", 0.4335, 0.4458, 0.3962], ["Tm", 0.0522, 0.237, 0.0164], ["N", 0.4883, 0.8243, 0.8284], ["N", 0.6673, 0.0089, 0.7761], ["O", 0.3156, 0.2767, 0.5781], ["O", 0.955, 0.3789, 0.3437], ["N", 0.2762, 0.1722, 0.3506], ["Tm", 0.3931, 0.6388, 0.8314], ["Sc", 0.5703, 0.6395, 0.1017], ["Sc", 0.9106, 0.5179, 0.4513], ["Tm", 0.1431, 0.7574, 0.3181], ["N", 0.2577, 0.8879, 0.93], ["O", 0.5285, 0.916, 0.3191], ["O", 0.2053, 0.424, 0.3242], ["O", 0.0414, 0.8458, 0.1475], ["N", 0.1887, 0.0196, 0.691], ["O", 0.9861, 0.6455, 0.3023], ["Sc", 0.7769, 0.0437, 0.6419], ["Sc", 0.0631, 0.1462, 0.7466], ["N", 0.8317, 0.3966, 0.5525], ["O", 0.7524, 0.063, 0.2827], ["Sc", 0.2451, 0.2829, 0.2139], ["Tm", 0.8708, 0.9679, 0.3974], ["Tm", 0.8044, 0.1785, 0.8966], ["Tm", 0.2963, 0.4923, 0.03], ["Tm", 0.6829, 0.8578, 0.8912], ["Tm", 0.0534, 0.4883, 0.2301], ["O", 0.7521, 0.6117, 0.446], ["O", 0.002, 0.6813, 0.9747]]}, "structure_after_r2scan": {"lattice_angstrom": [[11.687, -0.1, -0.054], [-0.1, 11.356, -0.097], [-0.054, -0.097, 11.416]], "sites_fractional": [["O", 0.2063, 0.6202, 0.1748], ["Sc", 0.6172, 0.0728, 0.4239], ["Tm", 0.8289, 0.2297, 0.2721], ["Tm", 0.4011, 0.8246, 0.4366], ["Sc", 0.5786, 0.4305, 0.8729], ["Sc", 0.5756, 0.8744, 0.6523], ["O", 0.0688, 0.2644, 0.5902], ["O", 0.7516, 0.0209, 0.0189], ["O", 0.7585, 0.1764, 0.4889], ["N", 0.8567, 0.2147, 0.7081], ["O", 0.7088, 0.4322, 0.7577], ["O", 0.9143, 0.5242, 0.1061], ["Tm", 0.6525, 0.9656, 0.1639], ["Tm", 0.5368, 0.1087, 0.8893], ["N", 0.5214, 0.1674, 0.3028], ["Tm", 0.5423, 0.2655, 0.1413], ["Sc", 0.3243, 0.877, 0.7442], ["Tm", 0.684, 0.5873, 0.6403], ["Sc", 0.0802, 0.9155, 0.5997], ["Sc", 0.8772, 0.3975, 0.7401], ["O", 0.6127, 0.8039, 0.0625], ["O", 0.5288, 0.1789, 0.5442], ["O", 0.307, 0.7119, 0.6866], ["N", 0.4881, 0.0428, 0.0684], ["N", 0.1562, 0.1266, 0.1135], ["Sc", 0.3306, 0.5439, 0.2974], ["Tm", 0.9319, 0.9857, 0.0536], ["N", 0.6333, 0.273, 0.9522], ["O", 0.0466, 0.7778, 0.6963], ["Tm", 0.9205, 0.7343, 0.8189], ["N", 0.2045, 0.5817, 0.8937], ["O", 0.0603, 0.8928, 0.4198], ["Tm", 0.0323, 0.5061, 0.9453], ["O", 0.0656, 0.535, 0.5344], ["O", 0.8766, 0.2162, 0.0962], ["Tm", 0.1421, 0.6131, 0.693], ["N", 0.423, 0.9319, 0.5936], ["Tm", 0.6703, 0.2995, 0.6096], ["Tm", 0.3523, 0.1079, 0.6245], ["N", 0.6912, 0.3634, 0.2238], ["O", 0.9674, 0.555, 0.7765], ["Tm", 0.6672, 0.7719, 0.3896], ["N", 0.7088, 0.9274, 0.5125], ["Tm", 0.1748, 0.7466, 0.023], ["Tm", 0.7763, 0.4031, 0.0569], ["O", 0.1313, 0.3953, 0.0824], ["O", 0.9708, 0.1191, 0.3489], ["O", 0.5611, 0.6343, 0.2743], ["N", 0.2982, 0.66, 0.4205], ["Tm", 0.1773, 0.3842, 0.5058], ["Tm", 0.4337, 0.8624, 0.0017], ["O", 0.27, 0.4832, 0.6481], ["O", 0.8587, 0.8299, 0.9766], ["O", 0.5871, 0.448, 0.5433], ["O", 0.9031, 0.3557, 0.9174], ["O", 0.9463, 0.0147, 0.5952], ["Tm", 0.3978, 0.0366, 0.2432], ["Tm", 0.2345, 0.0775, 0.9042], ["O", 0.5207, 0.5635, 0.7318], ["Sc", 0.4226, 0.2626, 0.4207], ["Tm", 0.4192, 0.5606, 0.5612], ["O", 0.4076, 0.6613, 0.0361], ["O", 0.973, 0.0793, 0.9032], ["O", 0.7956, 0.8314, 0.2587], ["Tm", 0.9092, 0.7197, 0.1457], ["N", 0.3805, 0.1595, 0.8071], ["O", 0.2754, 0.8983, 0.3054], ["O", 0.6497, 0.5317, 0.0005], ["O", 0.5449, 0.7194, 0.5342], ["O", 0.3826, 0.3644, 0.15], ["O", 0.7467, 0.7406, 0.7535], ["Sc", 0.916, 0.26, 0.517], ["Tm", 0.2961, 0.3353, 0.7708], ["Tm", 0.1337, 0.0401, 0.2936], ["Tm", 0.6266, 0.4823, 0.3617], ["O", 0.4054, 0.44, 0.8933], ["N", 0.1446, 0.2521, 0.8452], ["O", 0.4355, 0.4446, 0.3913], ["Tm", 0.0439, 0.2393, 0.0069], ["N", 0.4961, 0.8402, 0.8276], ["N", 0.68, 0.0248, 0.7793], ["O", 0.3225, 0.2842, 0.5738], ["O", 0.9481, 0.3756, 0.3566], ["N", 0.2778, 0.1649, 0.342], ["Tm", 0.3917, 0.6381, 0.8342], ["Sc", 0.5668, 0.6433, 0.1019], ["Sc", 0.9119, 0.5288, 0.4579], ["Tm", 0.1464, 0.7511, 0.3253], ["N", 0.2655, 0.8815, 0.9246], ["O", 0.5314, 0.9107, 0.3204], ["O", 0.202, 0.4159, 0.3191], ["O", 0.0502, 0.851, 0.1591], ["N", 0.1879, 0.0195, 0.7027], ["O", 0.9893, 0.6418, 0.3075], ["Sc", 0.7846, 0.0508, 0.6385], ["Sc", 0.0437, 0.1528, 0.728], ["N", 0.8308, 0.4138, 0.5631], ["O", 0.7496, 0.061, 0.2904], ["Sc", 0.2399, 0.2728, 0.2056], ["Tm", 0.8761, 0.9636, 0.399], ["Tm", 0.7973, 0.1687, 0.8944], ["Tm", 0.2943, 0.4906, 0.0338], ["Tm", 0.6914, 0.8654, 0.8939], ["Tm", 0.0484, 0.4808, 0.2346], ["O", 0.7512, 0.6147, 0.4484], ["O", 0.0108, 0.6863, 0.9805]]}, "run_times": ["r²SCAN and HSE06 on the channel's crystal in our DFT code (4 atoms): 11 s on 16 vCPUs (Intel Xeon).", "melt, quench and vibrations of the glass with PET-MAD, 6 runs (106 atoms): 670 to 1,798 s each on 4 vCPUs (AMD EPYC, Intel Xeon).", "r²SCAN relaxation of the glass in our DFT code, 6 runs (106 atoms): 240 to 639 s each on 16 vCPUs (Intel Xeon).", "levels of the glass in our DFT code, once with HSE06 and twice with dielectric-dependent PBE0, 6 runs (106 atoms): 385 to 1,136 s each on 16 vCPUs (Intel Xeon).", "melt and quench of the insulator on the channel with PET-MAD, 10 runs (284 atoms): 977 to 1,979 s each on 16 vCPUs (AMD EPYC, Intel Xeon).", "r²SCAN relaxation of the stack in our DFT code, 10 runs (374 atoms): 636 to 2,312 s each on 16 vCPUs (Intel Xeon)."]}